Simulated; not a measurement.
{"formula": "Tl2TeBr6", "space_group": "P4/mnc", "property": "the gap and the moments in a hybrid functional", "method": {"name": "a hybrid functional, starting from the crystal as relaxed in r²SCAN+rVV10", "program": "dft", "settings": {"hybrid": "B3LYP"}, "run_in": "B3LYP", "as_run": ["The DFT code calculated the crystal as relaxed in r²SCAN+rVV10, with no atom moved, in B3LYP, which has 20% exact exchange at every range, with parameters fitted to molecules."], "in_general": "Bands and any moments are made self-consistent in the hybrid from the ground state's magnetic order, with atoms held and without spin–orbit coupling. The less a crystal screens, the more exact exchange it needs. In our tests against 125 nonmagnetic solids' measured gaps, HSE06 was mostly nearer where PBE0 gave under 5 eV, which averaged 0.5 too wide. PBE0 was nearer above. Beyond 6.5 eV both fell short. The DFT code gives the levels and the moments, and our own scripts find the band edges among them.", "caveats": ["Spin–orbit coupling, which is left out, may narrow this gap. In our tests on 202 insulators with thallium, pooled over methods from PBE and r²SCAN to hybrids and G₀W₀, it took 0.15 eV off the gap in the median, and up to 1.0."]}, "notes": ["The DFT code calculated the crystal as relaxed in r²SCAN+rVV10, with no atom moved, in B3LYP, which has 20% exact exchange at every range, with parameters fitted to molecules."], "structure": {"cell": {"a": 7.28, "c": 10.987}, "sites": [["Tl", "4d", 0, 0.5, 0.25], ["Te", "2a", 0, 0, 0], ["Br", "4e", 0, 0, 0.2476], ["Br", "8h", 0.2052, 0.3097, 0]], "relaxed_in": "r²SCAN+rVV10", "starting_structure": "a measured one from the Crystallography Open Database"}, "values": {"band_gap_by_B3LYP_in_eV": 3.03}, "notes_on_the_results": {"notes": ["Band gap (B3LYP): 3.03 eV, indirect, from M to R. The least direct gap is 3.25 eV, at R. Spin–orbit coupling, which is left out, may narrow this gap. In our tests on 202 insulators with thallium, pooled over methods from PBE and r²SCAN to hybrids and G₀W₀, it took 0.15 eV off the gap in the median, and up to 1.0. r²SCAN+rVV10's own gap is 2.21 eV, and its least direct gap is 2.41 eV."]}, "run_times": {"this_calculation": ["B3LYP single point with band energies (18 atoms, 32 k-points, bands at 1 k-point): 27 s on 32 vCPUs (AMD EPYC)."]}}